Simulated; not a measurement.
{"property": "capture of carriers at a defect's level", "host": "crystalline InGaZnO₄, with Ga and Zn ordered in rows", "formula": "InGaZnO4", "space_group": "P2/m", "defect": "an interstitial H next to an interstitial O", "symbol": "H_i–O_i", "level": "(0/-1)", "series": ["Capture at the levels of H_i–O_i in crystalline InGaZnO₄, with Ga and Zn ordered in rows", "Capture at the (0/-1) level of H_i in crystalline InGaZnO₄, with Ga and Zn ordered in rows, alone and with a neighbouring defect", "Capture at the (0/-1) level of O_i in crystalline InGaZnO₄, with Ga and Zn ordered in rows, alone and with a neighbouring defect"], "method": "Every value is calculated by DFT, and not measured, in our plane-wave PAW DFT code. Each is under its method's name: the screened hybrid HSE06; DD-r²SCAN, which is r²SCAN with a share of 1/ε∞ = 0.247 of unscreened exact exchange; the middle-range hybrid HISS; or plain r²SCAN, whose gap is too narrow. The cell has 168 sites, on r²SCAN's lattice, with one mean-value k-point and smooth cutoffs centred on 510 eV (HSE06 and HISS) and 540 eV (DD-r²SCAN and r²SCAN). Each charge's start came from a search of many sites, shapes and spins in r²SCAN and HSE06, on an earlier build. HSE06 relaxed those starts. To find two states that a downhill path joins, one charge's structure is then given the other charge and relaxed. Each method relaxed both states at those spins, and followed each along the line through the minima, with closed shells kept unpolarised. Lower electronic states were searched for at both minima's structures, and not at the other points. The points take a looser SCF tolerance than the default, which moved a test's energy by under 0.2 meV. Where the carrier leaves its orbital on the defect, the difference of the two curves is extended as a straight line. Levels have Kumagai and Oba's correction (Phys. Rev. B 89, 195205), and count from that method's own band edges. The ions beyond the cell are added, as a second vibration that a point charge displaces, to the relaxation energies, Huang–Rhys factors, light, barriers and cross-sections. Cross-sections follow Alkauskas, Yan and Van de Walle (Phys. Rev. B 90, 075202), on each method's anharmonic curves. All take HSE06's electron–phonon coupling with the bands within 26 meV of the edge, uncorrected for the cell's charge, and a point charge's Sommerfeld factor at HSE06's harmonic mean mass. That analysis is by our own code. There is no spin–orbit coupling, dispersion term, vibrational entropy or narrowing of the gap by vibrations.", "lab_check": {"result": "This kind missed most of the marks that were set before it was compared with measurements. Only its levels passed. The figures are HSE06's, mostly for Si, Ge and GaN, and no gate oxide or silicon nitride was checked.", "levels": "Passed in HSE06 and DD-r²SCAN, and missed in the other two. 55 of 57 were found, and missed by 0.13 eV on average (10% of the gap), and by up to 0.67. DD-r²SCAN's missed by 0.13, HISS's by 0.18 and r²SCAN's by 0.28. Differences within a host missed by 0.14 eV, which is 90% of their mean size, though those over 0.2 eV had the right sign in 93% of pairs. The only three in oxides (Ga₂O₃ and ZnO) were all about 0.4 eV too shallow (34 to 71% of their depth). HSE06's gaps of GaN and AlN are 8% too narrow, and the other hybrids' 5 to 16% too wide. Oxides' gaps may be further off.", "relaxation_energies": "Missed. 20 were too large by 0.17 eV on average (53% of the measured mean), as an offset and not a factor, and the other hybrids' were larger still. In GaN about 0.07 eV of that comes from how the measured ones are defined. Changes within a host were good to 28%, and those over 0.1 eV had the right sign in 96% of pairs. Ten phonon energies were 37% too low, largely as they leave out the ions beyond the cell.", "light": "Missed. All 16 energies were too low, by 0.45 eV on average (17%; DD-r²SCAN's missed by 12% and HISS's by 11%) and by up to 1.3 in ZnO, though changes over 0.2 eV within a host all had the right sign. Ten widths in GaN were within 11% on average, but their order was unreliable.", "cross_sections": "Missed badly. 30 of 44 got a value. The 16 that release under three times their relaxation energy were off by a median factor of 10, and by up to 10⁵. The other 14 were off by a median factor of about 6,000, and by up to 10¹⁰ or more, nearly all too low, as were all 7 at attractive centres.", "barriers": "Missed. The cross-sections' own had a value for only 11, which missed by 0.02 eV on average, or as much as their size. Of the 16 classical barriers on the curves, 8 were under 0.1 eV, and the rest were 0.12 to 2.3 eV. So a high barrier or a small cross-section here doesn't show that the real capture is slow."}, "known_error": "A random sample, of 69 levels of 25 defects, was repeated in HSE06 in a cell about twice as large, at one k-point. In gaps over 2 eV the levels moved by 0.3% of the gap on average, the relaxation energies by 1.5% of their mean and the barriers by 5% of theirs. In narrower gaps those were 1.3%, 7% and 27%, the last mostly in a few cases. Cross-sections typically moved under twofold, but at worst by over 10⁵ (in Ge). By the later, fuller set of those repeats, about one in nine distances between the minima, and one in seven Huang–Rhys factors, moved by 10% or more. Searching 26 crossings in all coordinates changed their barriers by about 20% of their mean, and lowered 5 by over 0.1 eV. In a small cell, VASP's HSE06 repeated 172 sums of the two relaxation energies to 0.3% of their mean in the wider gaps, and to 0.5% in the narrower. In one more it ended in another electronic state, and was 55% higher. A barrier that rests on an extended curve is rough. Searching 61 defects again, with three times the random moves, found a lower state at 7 of their 183 stable charges (4%).", "definitions": "Q is the mass-weighted distance along the straight line from the higher charge's minimum (x = 0) to the lower's (x = 1). A charge's relaxation energy is its energy at the other's structure above its own minimum. Its phonon energy is from the cell's curvature along Q about that minimum, and its Huang–Rhys factor counts the phonons in its relaxation. A barrier on the curves is the least classical energy at which the two states meet, with the carrier at its band's edge. Tunnelling or a crossing off the line can make a real activation energy far lower, and a repulsive centre's field adds to it. Marcus's is (released − λ)²/4λ, for the mean relaxation energy λ, where the two are within twofold. A capture is inverted if it releases more than the final charge's relaxation energy. Light's energies are vertical ones, between the level and that band's edge. They're given where they lie in the gap and both charges keep the carrier on the defect, and don't show that it glows. A width is at half height, for a Gaussian. It takes one vibration along the line for all those in the cell, and so is narrower than they would give wherever soft and stiff ones both take part. A cross-section is for direct capture by many phonons alone, into one final structure, and is the coefficient over √(3kT/m), with the density-of-states mass. It leaves out capture through excited or hydrogen-like states, other vibrations, Auger capture and light, so a real one can be far larger. The carrier is taken to be in its band, though many oxides trap holes by themselves. A host's atom between the sites, with an empty site beside it, has sometimes just swung aside by about 1 Å, with its bonds whole. A small v is a vacancy.", "notes_with_values_in_HSE06_unless_they_name_another_method": ["Some of these results are doubtful; see the notes after them."], "band_gap_eV": {"HSE06": 3.02, "DD-r²SCAN": 4.08, "HISS": 4.04, "r²SCAN": 1.79}, "level_above_valence_band_eV": {"HSE06": 1.36, "DD-r²SCAN": 1.98, "HISS": 1.87, "r²SCAN": 0.61}, "distance_between_the_minima_u½Å": {"HSE06": 6.08, "DD-r²SCAN": 6.09, "HISS": 6.11, "r²SCAN": 5.99}, "longest_move_of_an_atom_Å": {"HSE06": 0.54, "DD-r²SCAN": 0.59, "HISS": 0.64, "r²SCAN": 0.49}, "part_of_each_relaxation_energy_from_ions_beyond_the_cell_eV": 0.26, "states": [{"charge": 0, "net_spin_μB": 1, "structure_in_HSE06": "One O lies between the sites, with 1 H at 0.96 Å, 1 Ga at 1.86 Å, 2 Zn at 1.97 to 2.21 Å and 1 O at 2.23 Å. One H lies between the sites, with 1 O at 0.96 Å. Those two atoms are 0.96 Å apart. Of the host's other atoms, these have drawn apart: O–Ga from 1.89 to 2.83 Å.", "relaxation_energy_eV": {"HSE06": 0.97, "DD-r²SCAN": 1.2, "HISS": 1.38, "r²SCAN": 0.52}, "phonon_energy_meV": {"HSE06": 18, "DD-r²SCAN": 19, "HISS": 20, "r²SCAN": 14}, "Huang_Rhys_factor": {"HSE06": 43.0, "DD-r²SCAN": 52.0, "HISS": 59.0, "r²SCAN": 22.0}}, {"charge": -1, "net_spin_μB": 0, "structure_in_HSE06": "One O lies between the sites, with 1 H at 0.95 Å, 1 Ga at 1.91 Å, 2 Zn at 1.93 to 1.94 Å and 3 O at 2.35 to 2.41 Å. One H lies between the sites, with 1 O at 0.95 Å. Those two atoms are 0.95 Å apart.", "relaxation_energy_eV": {"HSE06": 1.67, "DD-r²SCAN": 1.76, "HISS": 1.84, "r²SCAN": 1.18}, "phonon_energy_meV": {"HSE06": 28, "DD-r²SCAN": 30, "HISS": 32, "r²SCAN": 25}, "Huang_Rhys_factor": {"HSE06": 53.0, "DD-r²SCAN": 53.0, "HISS": 53.0, "r²SCAN": 41.0}}], "electron_capture": {"reaction": "H_i–O_i(0) + e⁻ → H_i–O_i(-1)", "centre": "neutral", "energy_released_eV": {"HSE06": 1.66, "DD-r²SCAN": 2.1, "HISS": 2.17, "r²SCAN": 1.18}, "barrier_on_the_curves_eV": {"HSE06": 0.0, "DD-r²SCAN": 0.03, "HISS": 0.03, "r²SCAN": 0.0}, "Marcus's_barrier_eV": {"HSE06": 0.02, "DD-r²SCAN": 0.06, "HISS": 0.05}, "emitted_light_eV": {"DD-r²SCAN": 0.34, "HISS": 0.33}, "absorbed_light_that_frees_the_carrier_eV": {"HSE06": 2.63, "DD-r²SCAN": 3.3, "HISS": 3.55, "r²SCAN": 1.71}, "direct_multiphonon_cross_section_at_300_K_cm²": {"HSE06": 3.4e-15, "DD-r²SCAN": 1.4e-15, "HISS": 1.5e-15, "r²SCAN": 3.8e-15}, "its_range_among_the_hybrids_in_decades": 0.4, "in_HSE06": {"coupling_eV_per_u½Å": 0.0085, "coupling_taken_at": "H_i–O_i(-1)", "Sommerfeld_factor_at_300_K": 1.0, "coefficient_at_300_K_cm³_per_s": 7.9e-08, "cross_section_cm²": {"150 K": 5.9e-15, "450 K": 2.4e-15}, "its_activation_energy_near_300_K_eV": -0.02}}, "hole_capture": {"reaction": "H_i–O_i(-1) + h⁺ → H_i–O_i(0)", "centre": "attractive", "energy_released_eV": {"HSE06": 1.36, "DD-r²SCAN": 1.98, "HISS": 1.87, "r²SCAN": 0.61}, "barrier_rests_on_an_extended_curve_in": "DD-r²SCAN and HISS", "barrier_on_the_curves_eV": {"HISS": 0.07, "r²SCAN": 0.01}, "Marcus's_barrier_eV": {"HSE06": 0.0, "DD-r²SCAN": 0.04, "HISS": 0.01}, "emitted_light_eV": {"HSE06": 0.39, "DD-r²SCAN": 0.78, "HISS": 0.49, "r²SCAN": 0.08}, "absorbed_light_that_frees_the_carrier_eV": {"DD-r²SCAN": 3.74, "HISS": 3.71, "r²SCAN": 1.79}, "doubts_on_the_cross_section": "A value over 2.1e-14 cm² passes what s-wave scattering allows at 300 K, so it only shows that the capture is very fast.", "direct_multiphonon_cross_section_at_300_K_cm²": {"HSE06": 3.8e-13, "DD-r²SCAN": 5.2e-14, "HISS": 8.9e-13, "r²SCAN": 5.8e-12}, "its_range_among_the_hybrids_in_decades": 1.2, "in_HSE06": {"coupling_eV_per_u½Å": 0.044, "coupling_taken_at": "H_i–O_i(0)", "Sommerfeld_factor_at_300_K": 18.0, "coefficient_at_300_K_cm³_per_s": 3.1e-06, "cross_section_cm²": {"150 K": 6.3e-13, "450 K": 3.3e-13}, "its_activation_energy_near_300_K_eV": -0.01}}, "agreement_between_methods": {"the_level_lies": {"in the gap's lower half": "HSE06, DD-r²SCAN, HISS and r²SCAN"}, "the_lower_barrier_on_the_curves_is": {"the electron's": "HSE06 and DD-r²SCAN", "neither, within 0.05 eV or both too high": "HISS and r²SCAN"}, "the_electron's_capture_is": {"not inverted": "HSE06", "inverted": "DD-r²SCAN, HISS and r²SCAN"}, "the_hole's_capture_is": {"inverted": "HSE06, DD-r²SCAN, HISS and r²SCAN"}, "range_of_λ_among_the_hybrids_as_percent_of_its_mean": 20}, "atoms_in_HSE06": {"orbital_that_takes_the_carrier": "By Löwdin's projections at x = 0.4 and one k-point, which can make like atoms differ, it has 54% on O4 (mostly p), 18% on O8 (mostly p) and 12% on O1 (mostly p), and 3% on the half of the atoms that is furthest from the defect.", "bonds_and_near_distances_that_change_most_Å_from_0_to_-1": ["O4–Ga1 2.834 → 2.006", "Ga3–O9 2.268 → 2.802", "O4–O8 2.33 → 2.65", "Zn2–O1 2.208 → 1.937", "Zn2–O7 2.041 → 2.199", "Zn1–O7 2.027 → 2.185", "Ga2–O7 2.077 → 1.961"], "columns": "atom | place at x = 0, in Å from the defect's middle | move to x = 1, in Å | moments at x = 0 and 1, in μB | Bader charges likewise", "nearest_atoms": ["H1 | -0.03 -0.06 0.48 | -0.36 0.21 0.13 | 0.00 0.00 | 0.59 0.58", "O1 | 0.03 0.06 -0.48 | -0.39 0.11 0.13 | 0.12 0.00 | -1.20 -1.25", "Ga1 | 1.25 1.43 -0.66 | 0.01 -0.33 -0.05 | 0.00 0.00 | 2.00 2.03", "O2 | -0.28 -1.69 1.42 | -0.03 -0.02 0.03 | 0.00 0.00 | -1.31 -1.31", "Zn1 | -0.45 -1.84 -0.71 | 0.12 0.11 0.02 | 0.01 0.00 | 1.39 1.38", "O3 | 1.38 1.22 1.32 | -0.02 -0.06 0.00 | 0.00 0.00 | -1.34 -1.33", "Zn2 | -1.91 1.10 -0.64 | -0.08 0.05 -0.05 | 0.01 0.00 | 1.39 1.38", "O4 | 1.61 -1.32 -1.24 | 0.05 0.48 0.23 | 0.63 0.00 | -0.91 -1.34", "O5 | -1.92 1.16 1.38 | -0.06 0.01 0.04 | 0.00 0.00 | -1.31 -1.31", "O6 | -0.32 2.43 -0.91 | 0.11 -0.01 -0.08 | 0.01 0.00 | -1.34 -1.34", "O7 | -2.21 -0.88 -1.02 | -0.11 -0.09 -0.14 | 0.01 0.00 | -1.34 -1.34", "In1 | 1.34 -0.74 2.52 | 0.01 -0.01 -0.08 | 0.00 0.00 | 1.97 1.97", "Ga2 | -2.09 -0.81 -3.10 | 0.02 0.00 -0.01 | 0.00 0.00 | 1.99 2.00", "Ga3 | -3.74 -1.77 -0.65 | -0.01 -0.02 0.13 | 0.00 0.00 | 1.98 1.96", "O8 | 3.06 -1.73 -3.02 | 0.06 -0.02 0.00 | 0.17 0.00 | -1.25 -1.35", "O9 | -3.71 -1.74 -2.92 | 0.03 0.01 -0.40 | 0.00 0.00 | -1.34 -1.35"]}, "curves_in_HSE06": {"columns": "x | Q in u½Å | the cell's energy in eV above its own minimum, of H_i–O_i(0) | of H_i–O_i(-1). Brackets mark a point that the curve leaves out, as one charge's electrons are changing their state there or before it, and a dash one that wasn't obtained.", "points": ["-1.02 | -6.21 | 2.660 | 5.428", "-0.80 | -4.88 | 1.446 | 4.058", "-0.57 | -3.46 | 0.640 | 3.013", "-0.34 | -2.10 | 0.208 | 2.264", "0.00 | 0.00 | 0.000 | 1.405", "0.20 | 1.22 | 0.051 | 1.006", "0.40 | 2.43 | 0.177 | 0.654", "0.60 | 3.65 | 0.345 | 0.346", "0.80 | 4.86 | 0.531 | 0.106", "1.00 | 6.08 | 0.707 | 0.000", "1.24 | 7.56 | 1.052 | 0.271", "1.35 | 8.19 | (1.417) | 0.641", "1.48 | 8.98 | – | 1.464", "1.59 | 9.67 | – | 2.678"]}, "host_crystal": {"primitive_cell_Å": ["6.6346 0.0248 0.0275", "-1.6479 2.8543 0.0000", "1.6985 0.9806 8.6074"], "supercell_matrix": [[-2, -3, 1], [0, 3, -1], [-1, -3, -1]], "nearest_image_Å": 13.2, "means_over_directions_in_r²SCAN": {"optical_permittivity": 4.05, "static_permittivity": 11.9, "mean_longitudinal_optical_phonon_meV": 70}, "masses_of_one_band_and_valley_in_HSE06": {"electron": {"density_of_states": 0.25, "harmonic_mean": 0.25}, "hole": {"density_of_states": 2.1, "harmonic_mean": 1.7}}}, "notes_on_the_results": {"notes_with_values_in_HSE06_unless_they_name_another_method": ["H_i–O_i(0) is never the lowest charge (a negative U), by at least 0.63 eV: +1 and -1 are equal at 1.99 eV from the valence band's edge.", "In HSE06 the carrier moves to other atoms on the way to the valence band, and the curves follow it. Its first orbital might give a lower barrier.", "In DD-r²SCAN and HISS the carrier changes its orbital on the defect between the minima. The curves keep to one orbital, so barriers beyond that change are less sure.", "In HISS an atom moves by over 0.6 Å, so one straight vibration describes the change only roughly."]}, "run_times": ["HSE06 relaxation and search for lower electronic states in our DFT code, 3 runs (170 atoms): 24 to 38 s each on one H200.", "HSE06 in our DFT code: both charges' relaxations, the points of both curves, and the searches for lower electronic states (170 atoms): 267 s on one H200.", "HSE06 relaxation of the perfect supercell, and band edges in the primitive cell, in our DFT code (168 atoms): 20 s on one H200.", "HSE06 electron–phonon couplings with the band edges in our DFT code (170 atoms): 158 s on one H200.", "DD-r²SCAN in our DFT code: both charges' relaxations, the points of both curves, and the searches for lower electronic states (170 atoms): 304 s on one H200.", "DD-r²SCAN relaxation of the perfect supercell, and band edges in the primitive cell, in our DFT code (168 atoms): 27 s on one H200.", "HISS in our DFT code: both charges' relaxations, the points of both curves, and the searches for lower electronic states (170 atoms): 437 s on one H200.", "HISS relaxation of the perfect supercell, and band edges in the primitive cell, in our DFT code (168 atoms): 41 s on one H200.", "r²SCAN in our DFT code: both charges' relaxations, the points of both curves, and the searches for lower electronic states (170 atoms): 949 s on 32 vCPUs (AMD EPYC).", "r²SCAN relaxation of the perfect supercell, and band edges in the primitive cell, in our DFT code (168 atoms): 18 s on 32 vCPUs (AMD EPYC)."]}